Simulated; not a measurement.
{"formula": "AuSn4", "space_group": "Ccce", "property": "dilute substitutional solute", "of": {"solute": "Ge"}, "method": {"name": "r²SCAN supercell, relaxed in a fixed cell and corrected for its strain", "program": "dft", "known_error": "In pure non-magnetic metals, plain r²SCAN missed 22 measured heats of solution by 0.13 eV on average and up to 0.5, 32 changes of volume by 0.6 Å³ and up to 3.8, with transition metals' the worst, and 18 bindings with a vacancy by 0.07 eV and up to 0.2, and all three heats at saturation were 0.3 to 0.7 eV too high; no compound was checked."}, "notes": ["One atom of Ge took the place of one of Sn or Au in a supercell of 60 atoms that repeats every 11.9 Å, and the atoms were relaxed in the fixed cell. Each of two unlike sites was calculated.", "The values leave out spin–orbit coupling.", "The remaining notes are on the crystal's structure and ground state.", "r²SCAN puts grey tin, the reference for Sn, about 0.1 eV per atom too far below white tin, the metal (against the real difference in Mehl et al., arXiv:2010.07168). So a metal's formation energy can be about 0.1 eV too high for each Sn atom, as our fit to measured intermetallics also finds, with a wide scatter. That changes its energy above the hull only where elemental Sn is a competing phase."], "structure": {"origin_choice": 2, "cell": {"a": 6.577, "b": 11.853, "c": 6.538}, "sites": [["Au", "4a", 0, 0.25, 0.25], ["Sn", "16i", 0.1647, 0.1194, 0.5852]], "relaxed_in": "r²SCAN", "starting_structure": "a measured one from the Crystallography Open Database"}, "values": {"replaces": "Sn", "heat_of_solution_from_its_element_eV": 0.41, "chemical_potential_of_the_replaced_atom_for_that_heat_from_its_element_eV": 0.0, "heat_of_solution_at_saturation_eV": 0.41, "change_of_volume_Å3_per_solute_atom": -6.9}, "ground_state": {"method": "r²SCAN", "program": "dft", "energy_above_hull_meV_per_atom": 85, "magnetic_order": "none"}, "notes_on_the_results": {"notes": ["Its heat of solution on Sn is 0.41 eV, counted from Ge (space group Fd-3m). By these energies the host lies above a mixture of other phases, and so can't grow in equilibrium. The conditions that those would set stand in for its growth, with a chemical potential, counted from the element at 0 K, of 0.00 eV for Sn. The heat would be 0.94 eV on Au. None of the compounds of Ge that were calculated would form first in that growth, so the heat at saturation is the same. The higher the heat at saturation, the less dissolves. The host lies 85 meV per atom above its competing phases of other formulas, and is taken as level with them for the chemical potentials, which is a convention: setting them by the host and some of those phases could move a heat by many times that much.", "With the Ge on Sn, relaxing moves the nearest atoms: 2 Au by 0.09 Å inwards; 6 Sn by 0.01 to 0.20 Å inwards. The Ge ends 0.10 Å off the site, and as nearest neighbours has 2 Au at 2.74 to 2.77 Å and 7 Sn at 2.91 to 3.49 Å. By the cell's stress and the host's bulk modulus, each atom of Ge would shrink the crystal by 6.9 Å³, or 27% of a mean atom's volume. This state has no moments, and no run started with one on the solute.", "On Au the Ge would change the volume by +6.6 Å³, and has 8 Sn at 2.97 Å.", "No site between the atoms was calculated. Each cell was relaxed again after the Ge had been pushed 0.3 Å off its place, so that no symmetry could hold it. That gained no more than 0.02 eV. A lower form may still have been missed. Zero-point motion and the entropy of vibrations are left out.", "The remaining notes are on the crystal's structure and ground state.", "The crystal's relaxation began in space group Aea2 with 10 atoms in the primitive cell, and ended within 0.03 Å of the higher symmetry of space group Ccce."]}, "run_times": {"this_property": ["Choice of a supercell: 2 s on 16 vCPUs (Intel Xeon).", "r²SCAN single point, 5 runs: from 13 s (10 atoms, 750 k-points) to 7.1 min (60 atoms, 5×5×5 k-mesh) on 16 vCPUs (AMD EPYC), summing to 12 min.", "r²SCAN relaxation in a fixed cell, 6 runs (60 atoms, 16 k-points): from 57 s (4 steps) to 2.6 min (5 steps) on 16 vCPUs (AMD EPYC), summing to 11 min.", "Together these used 6.1 vCPU-hours.", "Its runs, timed or not, include those on the perfect crystal, but not any shared ones behind its elements' energies and its competing phases."]}}